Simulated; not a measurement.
{"formula": "YPd2In2", "space_group": "P4/nmm", "property": "plasma frequency and Fermi velocity", "method": {"name": "r²SCAN", "program": "The DFT code and BoltzTraP2 26.3.1", "known_error": "In our tests on 28 metals, its plasma frequencies missed the measured ones by 13% in the median and were mostly too high, most of all in the magnets Fe and FeSn, at 1.7 and 2.6 times the measured."}, "notes": ["BoltzTraP2 interpolated the bands from 624 irreducible k-points. The sums over the Fermi surface are at 300 K, without spin–orbit coupling. The plasma frequency is Drude's, unscreened. All electrons are taken to have one mean free path λ, which isn't calculated. Correlations that make electrons heavier are left out."], "caution": "The crystal's structure or ground state is in some doubt; see the notes after the results.", "values": {"plasma_frequency_eV": 4.46, "rms_fermi_velocity_1e5_m_per_s": 5.77, "resistivity_times_mean_free_path_1e-16_ohm_m2": 14.9, "lowest_plasma_frequency_eV": 2.98, "highest_plasma_frequency_eV": 5.04, "resistivity_times_mean_free_path_along_best_axis_1e-16_ohm_m2": 11.6, "resistivity_times_mean_free_path_along_worst_axis_1e-16_ohm_m2": 33.5}, "structure": {"origin_choice": 2, "cell": {"a": 4.19, "c": 12.166}, "sites": [["Y", "2c", 0.25, 0.25, 0.267], ["Pd", "2a", 0.75, 0.25, 0], ["Pd", "2c", 0.25, 0.25, 0.6503], ["In", "2b", 0.75, 0.25, 0.5], ["In", "2c", 0.25, 0.25, 0.8654]], "relaxed_in": "r²SCAN", "starting_structure": "a guess, made by putting other elements into a known structure and scaling its cell"}, "ground_state": {"method": "r²SCAN", "program": "dft", "energy_above_hull_meV_per_atom": 111, "magnetic_order": "none"}, "notes_on_the_results": {"notes": ["The plasma frequency is 5.04 eV in the ab plane and 2.98 along c, with a root mean square of 4.46. On their own k-mesh, these sums have 0.49 states per eV and atom at the Fermi level.", "The resistivity times λ is 11.6 × 10⁻¹⁶ Ω m² in the ab plane and 33.5 along c, with a harmonic mean of 14.9.", "The remaining notes are on the crystal's structure and ground state.", "The crystal's relaxation moved far from the starting structure.", "Another structure of this formula, one from Alexandria in space group P2_1/m, lies 77 meV per atom below the crystal."]}, "run_times": {"this_property": ["r²SCAN single point with band energies (10 atoms, 196 k-points, bands at 50 k-points): 31 s on 4 vCPUs (Intel Xeon).", "r²SCAN single point with band energies, 6 runs (10 atoms, 196 k-points): from 12 s to 35 s (both of those: bands at 320 k-points) on 16 vCPUs (Intel Xeon), summing to 2.2 min.", "BoltzTraP2, band interpolation and Boltzmann transport, 4 runs (10 atoms, 9 bands): from 4 s (50 irreducible k-points) to 6 s (624 irreducible k-points) on 4 vCPUs (AMD EPYC), summing to 20 s.", "Together these used 38 vCPU-minutes."]}}